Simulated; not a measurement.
{"formula": "Ba3SnAs4", "space_group": "Pnma", "property": "refractive index and optical absorption", "method": {"name": "r²SCAN+rVV10 by independent particles, moved to HSE06's gap, without excitons, local fields, phonons or spin–orbit coupling", "program": "dft", "known_error": "In our tests on 54 crystals with direct gaps over 1.2 eV, it missed the refractive index measured below the gap by 3% on average, while Abbe numbers were about a quarter too high, and absorption near the edge was often only half the measured."}, "notes": ["Local fields, which are strong in a molecule or a molecular ion, would lower the index most along its bonds, and can halve the birefringence.", "The onsets share the error of HSE06's gap. In our tests on 150 semiconductors to which it gave 1 to 4 eV, HSE06 missed the measured gap by 0.3 eV on average, and was up to about 1 eV too narrow in ionic ones.", "Coordinates of k are in the reciprocal axes of the conventional cell."], "caution": "The crystal's structure or ground state is in some doubt; see the notes after the results.", "values": {"refractive_index_at_long_wavelengths": 3.5, "electronic_permittivity": 12.2, "refractive_index_at_589_nm": 3.45, "refractive_index_at_589_nm_by_polarisation": {"along a": 4.1, "along b": 2.73, "along c": 3.49}, "birefringence_at_long_wavelengths": 0.656, "birefringence_at_589_nm": 1.379, "abbe_number": null, "onset_of_direct_absorption_at_1_per_μm_eV": 1.22, "onset_above_band_gap_eV": 0.15, "onset_of_direct_absorption_at_10_per_μm_eV": 1.31, "direct_absorption_at_589_nm_per_μm": 26, "efficiency_of_an_ideal_solar_cell_0.5_μm_thick_by_direct_absorption_percent": 28.0}, "structure": {"cell": {"a": 8.836, "b": 11.198, "c": 10.265}, "sites": [["Ba", "4c", 0.1584, 0.25, 0.0955], ["Ba", "8d", 0.0454, 0.5517, 0.3137], ["Sn", "4c", 0.2704, 0.25, 0.548], ["As", "4c", 0.0277, 0.25, 0.4066], ["As", "4c", 0.1928, 0.25, 0.7883], ["As", "8d", 0.1271, 0.5361, 0.9664]], "relaxed_in": "r²SCAN+rVV10", "starting_structure": "a calculated one from the Alexandria database"}, "ground_state": {"method": "r²SCAN+rVV10", "program": "dft", "energy_above_hull_meV_per_atom": 28, "magnetic_order": "none"}, "notes_on_the_results": {"notes": ["Every transition is moved up by 0.27 eV, which makes the least direct gap 1.21 eV, as in HSE06. The band gap in HSE06 is 1.08 eV, and without phonons nothing is absorbed between the two.", "The transition across r²SCAN+rVV10's least direct gap, at a point near k = (0.35, 0, 0), is forbidden or nearly so: its Kane energy 2|p|²/m is under 0.01 eV. The first transition at that point whose mean Kane energy is 1 eV or more lies 0.06 eV higher. But absorption is strong just above that gap, so the transition across the least direct gap doesn't describe the edge.", "Some polarisation reaches 1 per μm at 1.21 eV, and at 1.44 eV all of them do, a spread of 0.23 eV. By axis, it is first reached at 1.44 eV along a, 1.21 eV along b and 1.41 eV along c.", "Up to 8 eV, the mean ε₂, smoothed by 0.1 eV, has peaks of 10 at 1.5 eV, 9.1 at 2.0 eV and 12 at 3.9 eV.", "Light of 589 nm lies above the direct gap, so the index there is the real part of a complex one, which we haven't tested and which can change fast with the wavelength. The mean index doesn't rise from 656 nm to 486, where it is 3.78 and 3.51, so it has no Abbe number.", "Sunlight (AM1.5G) offers 44.6 mA/cm² above the band gap of 1.08 eV, of which a film 500 nm thick on a mirror, with no reflection at its front, absorbs 38.9 by direct transitions. With only the radiative loss of a perfect absorber with that gap, a film's efficiency would be 28.0%.", "The remaining notes are on the crystal's structure and ground state.", "At its size, the gap in r²SCAN+rVV10 is typically 20 to 40% too narrow, by our tests, and can be under half the real one."]}, "run_times": {"this_property": ["HSE06 single point with band energies (32 atoms, 4 k-points, bands at 7 k-points): 47 s on 32 vCPUs (Intel Xeon).", "r²SCAN+rVV10 single point with independent-particle optics (32 atoms, 36 k-points, 18-point k-mesh for the optics, 443 bands, k·p interpolation between the k-points): 3.9 min on 16 vCPUs (Intel Xeon).", "r²SCAN+rVV10 single point with independent-particle optics (32 atoms, 36 k-points, 1 k-point for the optics, 111 empty bands): 2.0 min on 16 vCPUs (Intel Xeon).", "Together these used 2.0 vCPU-hours."]}}